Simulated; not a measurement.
{"formula": "Zr6WGa2", "space_group": "P-62m", "property": "orbital make-up of the electronic states", "method": {"name": "r²SCAN, with Löwdin's projections of the states", "program": "our DFT code", "known_error": "In our tests on 61 crystals, our DFT code and VASP agreed within 0.05 eV on a centre and 1 point on a share nine times in ten, but another choice of orbitals often changes a share by 10 to 60% of itself, and typically moves a centre by 0.1 eV, or by 0.3 for an early metal's d and 0.7 for a metal's p."}, "notes": ["Our DFT code projects the states on free atoms' orbitals, made orthogonal by Löwdin's method, and our own script averages over energy, so counts and shares are approximate.", "A shell's centre is the mean energy of the middle 80% of its filled states, over all its element's atoms, and its marks are the means around their 10% and 90% points. Its count includes its share of the bonds, so a formally empty shell has one too.", "Energies are from the Fermi level, and states are counted down to −17 eV. A shell may have gaps between its marks, so its centre is a mean and needn't be a level. Weight in a distant band can pull a mark far out, and the centre too.", "Densities of states are of both spins, and are converged to about 5%, except beside narrow peaks and in dips. Those at the Fermi level are averaged over about 0.1 eV, so beside a steep edge they take in its tail.", "The rest of the states lies in shells that aren't named, such as most elements' outer s, or in no orbital, as between the atoms. Most metals' empty p shells aren't projected on, so their neighbours' counts and shares take in part of that weight.", "These states are calculated without spin–orbit coupling, which would split W 5d."], "values": {"filled_shells": {"Zr 4d": {"electrons_per_atom": 3.0, "centre_eV": -1.56, "lower_mark_eV": -3.7, "upper_mark_eV": -0.3}, "W 5d": {"electrons_per_atom": 5.1, "centre_eV": -2.07, "lower_mark_eV": -3.1, "upper_mark_eV": -0.9}, "Ga 4s": {"electrons_per_atom": 1.2, "centre_eV": -6.39, "lower_mark_eV": -7.3, "upper_mark_eV": -3.9}, "Ga 4p": {"electrons_per_atom": 2.5, "centre_eV": -1.86, "lower_mark_eV": -3.7, "upper_mark_eV": -0.5}}, "states_at_the_fermi_level_per_eV_per_atom": 0.62, "mean_states_per_eV_per_atom_in_ranges_from_the_fermi_level": {"−1.5 to 0 eV": 1.03, "−0.3 to 0 eV": 0.99, "0 to 0.3 eV": 0.74, "0 to 1.5 eV": 0.78}, "shares_at_the_fermi_level_percent": {"Zr 4d": 77, "Ga 4p": 9, "W 5d": 5, "the rest": 8}, "states_at_the_fermi_level_per_eV_per_atom_of_its_element": {"Zr 4d": 0.72, "W 5d": 0.3, "Ga 4s": 0.013, "Ga 4p": 0.24}}, "structure": {"cell": {"a": 7.546, "c": 3.812}, "sites": [["Zr", "3f", 0.403, 0, 0], ["Zr", "3g", 0.7426, 0, 0.5], ["W", "1a", 0, 0, 0], ["Ga", "2d", "1/3", "2/3", 0.5]], "relaxed_in": "r²SCAN", "starting_structure": "a calculated one from the Open Quantum Materials Database"}, "ground_state": {"method": "r²SCAN", "program": "our DFT code", "energy_above_hull_meV_per_atom": 117, "magnetic_order": "none"}, "notes_on_the_results": {"notes": ["Within 1.5 eV of the Fermi level the density of states, per eV and atom and averaged over about 0.1 eV, is highest (1.43) at −0.40 eV. It stays above half of that from −2.08 to −0.03 eV, which reaches beyond those 1.5 eV. Within 1.5 eV of the Fermi level it is lowest (0.48) at +1.25 eV."]}, "run_times": {"this_property": ["Our DFT code, r²SCAN single point with density of states (9 atoms, 324 k-points, 1,700-point k-mesh for the density of states): 16 s on 16 vCPUs (AMD EPYC)."]}}